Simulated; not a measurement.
{"formula": "Ca3Ni2Zn7", "space_group": "R-3m", "property": "orbital make-up of the electronic states", "method": {"name": "r²SCAN, with Löwdin's projections of the states", "program": "our DFT code", "known_error": "In our tests on 61 crystals, our DFT code and VASP agreed within 0.05 eV on a centre and 1 point on a share nine times in ten, but another choice of orbitals often changes a share by 10 to 60% of itself, and typically moves a centre by 0.1 eV, or by 0.3 for an early metal's d and 0.7 for a metal's p."}, "notes": ["Our DFT code projects the states on free atoms' orbitals, made orthogonal by Löwdin's method, and our own script averages over energy, so counts and shares are approximate.", "A shell's centre is the mean energy of the middle 80% of its filled states, over all its element's atoms, and its marks are the means around their 10% and 90% points. Its count includes its share of the bonds, so a formally empty shell has one too.", "In our tests against measurement (in arXiv:1505.05245 and arXiv:2007.11150), r²SCAN put the d states of Zn and Cd 1.6 to 3.2 eV too high.", "Energies are from the Fermi level, and states are counted down to −12 eV, or −17 for Zn 3d. A shell may have gaps between its marks, so its centre is a mean and needn't be a level. Weight in a distant band can pull a mark far out, and the centre too.", "Densities of states are of both spins, and are converged to about 5%, except beside narrow peaks and in dips. Those at the Fermi level are averaged over about 0.1 eV, so beside a steep edge they take in its tail.", "The empty d shell of Ca is projected on for the shares, and not for the counts.", "The d shell of Ca is wide enough to take in part of the neighbours' states, so its weight at the Fermi level can be too high."], "caution": "Some of these results are doubtful; see the notes after them.", "structure": {"cell": {"a": 5.387, "c": 25.004}, "sites": [["Ca", "3a", 0, 0, 0], ["Ca", "6c", 0, 0, 0.1447], ["Ni", "6c", 0, 0, 0.3316], ["Zn", "3b", 0, 0, 0.5], ["Zn", "18h", 0.1641, 0.8359, 0.4097]], "relaxed_in": "r²SCAN", "starting_structure": "a calculated one from the Alexandria database"}, "values": {"filled_shells": {"Ni 3d": {"electrons_per_atom": 9.1, "centre_eV": -1.6, "lower_mark_eV": -2.7, "upper_mark_eV": -0.8}, "Zn 3d": {"electrons_per_atom": 10.0, "centre_eV": -7.44, "lower_mark_eV": -7.9, "upper_mark_eV": -7.1}}, "states_at_the_fermi_level_per_eV_per_atom": 0.54, "mean_states_per_eV_per_atom_in_ranges_from_the_fermi_level": {"−1.5 to 0 eV": 0.75, "−0.3 to 0 eV": 0.49, "0 to 0.3 eV": 0.58, "0 to 1.5 eV": 0.49}, "shares_at_the_fermi_level_percent": {"Ca 3d": 27, "Ni 3d": 23, "Zn 3d": 1, "the rest": 49}, "states_at_the_fermi_level_per_eV_per_atom_of_its_element": {"Ca 3d": 0.59, "Ni 3d": 0.73, "Zn 3d": 0.009}}, "ground_state": {"method": "r²SCAN", "program": "our DFT code", "energy_above_hull_meV_per_atom": 55, "magnetic_order": "none"}, "notes_on_the_results": {"notes": ["Within 1.5 eV of the Fermi level the density of states, per eV and atom and averaged over about 0.1 eV, is highest (1.52) at −1.30 eV. It stays above half of that from −2.18 to −1.07 eV, which reaches beyond those 1.5 eV. Within 1.5 eV of the Fermi level it is lowest (0.43) at +0.85 eV.", "The rest of the states lies in shells that aren't named, such as most elements' outer s, or in no orbital, as between the atoms. At the Fermi level it is so large that the named shells are a poor description. Most metals' empty p shells aren't projected on, so their neighbours' counts and shares take in part of that weight."]}, "run_times": {"this_property": ["Our DFT code, r²SCAN single point with density of states, 2 runs (12 atoms, 8×8×8 k-mesh, 14×14×14 k-mesh for the density of states): 21 to 36 s each on 16 vCPUs (AMD EPYC).", "Of these, the runs added for the analysis of the shells (methods run: r²SCAN) used 5.6 vCPU-minutes.", "Of these, the runs added for the analysis of the Fermi level (methods run: r²SCAN) used 9.6 vCPU-minutes.", "A calculation may also rest on runs that weren't added for it."]}}